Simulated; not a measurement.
{"material": "amorphous Zn₆₇Ge₂₈Al₅ oxide", "nominal_atomic_percent": {"Al": 2.17, "Ge": 12.15, "O": 56.62, "Zn": 29.07}, "how_its_cells_were_made": "The learned potential PET-MAD-S 1.6 cooled 6 melts of about 98 atoms (starting temperature 3100 to 3500 K) at 67 to 76 K/ps, with its pressure corrected to DFT's, to 45% of their starting temperature, and then to 300 K in a few ps. VASP, in r²SCAN+rVV10 without spin, then relaxed each glass's atoms and volume at 0 K. Springs kept the hot anions from pairing. So fast a quench leaves more disorder than a real glass has, and the composition may really crystallise or unmix.", "cell": "Number 5 of 6. One cell's values scatter about the glass's.", "atoms_in_the_cell": {"Al": 2, "Ge": 12, "O": 55, "Zn": 28}, "structure": {"method": "A learned potential's quench, last relaxed in r²SCAN+rVV10 by our DFT code.", "cubic_cell_side_angstrom": 10.758, "positions_angstrom": {"Al": [[9.71, 5.24, 8.81], [1.28, 10.49, 9.79]], "Ge": [[6.66, 5.53, 2.45], [0.08, 3.73, 3.63], [2.92, 1.69, 8.31], [7.51, 1.68, 10.0], [2.67, 7.49, 9.45], [3.58, 4.56, 5.58], [10.5, 8.35, 8.5], [0.7, 1.09, 1.44], [7.33, 8.56, 3.28], [7.54, 1.16, 5.37], [5.62, 3.82, 0.18], [7.46, 7.38, 8.72]], "O": [[2.05, 4.58, 6.44], [7.79, 6.89, 2.79], [6.41, 4.52, 3.79], [9.21, 0.81, 6.38], [7.12, 0.0, 9.76], [0.87, 2.21, 4.45], [3.88, 3.18, 4.56], [2.97, 0.49, 9.6], [10.18, 10.71, 2.03], [5.23, 6.45, 2.01], [1.53, 4.69, 3.33], [6.64, 7.82, 10.2], [0.07, 7.25, 1.96], [4.91, 2.71, 1.34], [9.39, 4.54, 2.84], [10.49, 10.25, 8.89], [7.5, 9.63, 1.91], [10.14, 4.62, 10.45], [2.36, 1.27, 2.04], [10.4, 3.83, 7.96], [3.84, 8.15, 10.57], [1.55, 1.38, 7.24], [10.62, 6.52, 8.0], [2.49, 3.17, 9.13], [2.76, 8.12, 3.0], [6.63, 10.68, 6.31], [8.38, 8.85, 4.65], [10.21, 4.06, 5.35], [3.56, 0.11, 4.47], [7.96, 2.08, 0.88], [3.43, 6.75, 8.08], [4.68, 4.54, 7.02], [8.03, 5.74, 8.75], [0.6, 10.12, 4.71], [4.41, 1.67, 7.4], [1.94, 6.07, 10.16], [6.17, 2.81, 9.56], [10.67, 2.59, 2.06], [4.71, 5.02, 10.12], [1.61, 8.8, 9.01], [0.18, 8.79, 6.84], [0.13, 6.82, 4.67], [5.71, 8.71, 3.91], [4.72, 10.32, 1.33], [1.43, 9.93, 0.72], [6.39, 7.55, 7.29], [7.03, 4.67, 0.93], [0.61, 1.38, 10.46], [8.56, 8.63, 8.05], [7.26, 2.69, 6.27], [10.04, 7.88, 10.2], [3.99, 6.22, 5.11], [8.73, 1.96, 8.83], [5.98, 1.24, 4.21], [8.52, 1.31, 3.9]], "Zn": [[0.26, 6.3, 0.3], [0.35, 5.72, 6.24], [7.34, 8.91, 6.31], [9.16, 3.67, 1.14], [6.24, 9.58, 0.26], [2.24, 9.56, 4.11], [3.77, 1.18, 0.67], [9.64, 6.36, 3.26], [0.88, 3.01, 6.34], [5.83, 3.07, 7.48], [10.3, 0.8, 4.17], [8.32, 0.64, 2.1], [3.19, 4.89, 8.72], [1.52, 6.58, 3.19], [3.09, 9.12, 1.3], [9.06, 2.85, 6.98], [10.27, 8.54, 5.09], [5.5, 2.93, 3.39], [5.1, 10.53, 3.21], [0.47, 3.09, 9.61], [4.89, 6.57, 6.86], [8.71, 0.01, 8.26], [4.41, 7.24, 3.56], [2.66, 1.85, 3.88], [4.8, 0.61, 5.85], [10.47, 8.95, 1.08], [0.37, 10.69, 6.73], [5.14, 6.75, 0.08]]}}, "density": {"method": "The volume that VASP's r²SCAN+rVV10 gave after the learned potential's quench.", "known_error": "It was 4% from the measured density (root mean square) in 45 oxide glasses and dense films.", "g_per_cm3": 4.85}, "thermal_conductivity": {"method": "Calculated by the harmonic theory of Allen and Feldman, in r²SCAN+rVV10 without spin, by our plane-wave PAW DFT code. That relaxed the cell's atoms again at its volume, to 0.003 eV/Å, and found its force constants by perturbation theory, at 500 eV and Γ. They were interpolated to 4×4×4 wavevectors, with the long-ranged forces of the Born charges. A mode's diffusivity sums its couplings to the others by the heat flux, and we gave that sum's delta function a Gaussian's standard deviation of 1 meV, which is four spacings of the lower half of the modes. The modes have Bose–Einstein statistics, and the structure is frozen at every temperature. Anharmonicity, the long free paths of sound waves, any electrons' heat and a film's interfaces are left out.", "known_error": "It usually reads low, and it failed its check on films. For about 55 bulk oxide glasses at room temperature, it gave a median 0.8 of the measured value, and 0.65 to 1.1 for eight in ten. About a quarter of those were measured as diffusivities, which we multiplied by our own heat capacities. For 19 oxide and nitride films the median was 0.8 too, but that range was 0.5 to 1.6, and it predicted the changes between one laboratory's films no better than assuming none. In–Zn and In–Ga–Zn oxides read 0.45 to 0.75, and no oxide of Hf or Zr could be checked. Other temperatures are nearly unchecked, and the cold values can be much lower still, as Si₃N₄'s was at 100 K.", "at_300_k_w_per_m_k": 0.682, "along_x_y_and_z_at_300_k_w_per_m_k": [0.617, 0.757, 0.672], "by_temperature_w_per_m_k": {"100 K": 0.411, "150 K": 0.523, "200 K": 0.596, "250 K": 0.647, "300 K": 0.682, "400 K": 0.726, "500 K": 0.75, "600 K": 0.765}}, "dielectric_response": {"method": "Perturbation theory in r²SCAN+rVV10 by our DFT code, on a shifted 2×2×2 mesh, with the ions' part from the harmonic modes at Γ. One soft mode can dominate that part in a cell.", "known_error": "These weren't themselves checked against measurements. In 356 oxide cells both constants were a median 2% above those of a method in VASP, whose static constant erred by about 25% against measured oxides. That one was 1.6 to 1.8 times too high for five of nine films with much La or Zr, and only 0.4 to 0.6 of the four highest measured constants, those of Nb₂O₅, SrTa₂O₆, LaLuO₃ and a bismuth borate.", "electronic_dielectric_constant": 3.48, "static_dielectric_constant": 10.8, "mean_born_charges_e": {"Al": 2.76, "Ge": 3.32, "O": -1.9, "Zn": 2.11}}, "run_times": ["r²SCAN+rVV10 relaxation, perturbation theory with a field and Allen–Feldman sums in our DFT code (97 atoms): 468 s on 16 vCPUs (AMD EPYC)."]}